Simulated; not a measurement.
{"material": "amorphous SiO₂/largely crystalline HfO₂ with an oxide layer of 75% Nb and 25% La", "family": "dipole layers between amorphous silica and largely crystalline hafnia", "design": {"dopant": "Nb", "codopant": "La", "share": 25}, "added_cations_1e14_per_cm2": {"La": 1.81, "Nb": 5.44}, "method": "Learned potentials made this structure. NEP89 quenched the two films, and PET-MAD relaxed them, and then, with every mass set to 25 u, melted the middle of the stack at 5000 K, held it at 3200 K for 4.5 ps, cooled it to 1400 K in 9 ps and then to 100 K, and relaxed it. r²SCAN at 500 eV (PAW, Γ point, dipole correction) then relaxed it for up to 12 steps, towards 0.12 eV/Å. Atoms tagged 0 stayed where the potentials put them, and those tagged 2 moved as one body. The undoped stacks' and crystalline oxides' values were calculated beforehand in the DFT code, with the same PAW files. A threshold shift is the vacuum step of a blank, which is the same stack with a layer of HfO₂, less this stack's.", "check_against_measurements": "This method missed its check: for six elements, differences between mean shifts were 0.32 V off, where 0.25 was allowed and predicting no change gives 0.44. That supports a large change's direction, and not its size. The other quantities are unchecked. No measured shift was compared for Nb.", "limits": "There is no silicon channel, gate metal or fixed charge, and the layer was put at the interface by hand. The potentials have no explicit long-range electrostatics. PET-MAD's energies favour large dipoles more than r²SCAN's do, so it probably exaggerates differences between layers. The slab's free faces can set its gap. The melt's height is fixed by an assumed volume for each oxide, which the added thickness mostly repeats.", "note": "This is one small glass. Its step scatters from glass to glass by 0.6 to 1.2 V, depending on the layer, so only the mean of many is a prediction. A state's shares are as the DFT code divides it among the atoms, and another division would give other shares.", "zero_of_the_shifts": "The blank only adds HfO₂ to HfO₂, which should shift nothing, yet its vacuum step lies 0.26 ± 0.05 V from that of the stack with no layer, for an unknown cause. So the zero of these shifts is unsure by about that much, and those from the blank were mostly more negative than the measured ones. This layer's mean shift is negative from the blank and positive from the stack with no layer, so the calculation doesn't show which way it moves a threshold.", "threshold_shift_of_all_cells_V": {"mean": -0.256, "standard_error": 0.071, "cells": 127, "mean_from_the_stack_with_no_layer": 0.009}, "r2SCAN": {"vacuum_step_hafnia_less_silica_eV": -1.321, "slab_gap_eV": 3.361, "highest_filled_state_shares": {"O": 0.94, "Si": 0.0, "Hf": 0.05, "La": 0.0, "Nb": 0.01}, "lowest_empty_state_shares": {"O": 0.32, "Si": 0.02, "Hf": 0.0, "La": 0.01, "Nb": 0.66}, "threshold_shift_V": -0.141, "largest_force_left_eV_per_angstrom": 0.319, "dopants": {"La": {"effective_coordination_number": 4.84, "oxygen_bond_angstrom": 2.383, "share_of_its_oxygens_on_Si": 0.73, "share_of_its_oxygens_on_Hf": 0.09}, "Nb": {"effective_coordination_number": 4.54, "oxygen_bond_angstrom": 1.906, "share_of_its_oxygens_on_Si": 0.3, "share_of_its_oxygens_on_Hf": 0.48}}, "Si_O_Si_bridges": 41, "oxygens_on_one_Si": 14, "O_O_bonds": 0}, "structure_from_the_learned_potentials": {"cell_angstrom": [10.5, 10.5, 30.0], "elements": "O Si O O O O O O O O O O O Si Si Si O O Si Si O O O O Si Si O Si Si O Si O Si O O O O Si O Si Si O O O Si O O O O O Si O O O O O O O Si O Si O Si O O Si Si Si Si O O O Hf O O Hf Hf O O O O O O O O O O O O Hf O O O Hf O Hf O O O O O O Hf O Hf O O Hf Hf Hf O O Hf O O O Hf Hf O O O O Hf O Hf Hf O Hf O Hf O Hf O O Hf Hf O O O Hf O O O Hf O O O La O Nb O O O Nb O O O O Nb Nb Nb Nb O O O O O O La O", "tags": "01100111000100001100110111110001100100111000001010010110000111100011001111121122222111212221111211212221112211212222112211212122112221122211121211111111111111111111111111", "positions_angstrom": [[9.02, 7.674, 6.219], [9.998, 3.26, 11.335], [1.32, 0.669, 12.978], [6.569, 7.898, 8.829], [5.704, 0.952, 7.87], [2.409, 4.626, 9.584], [7.475, 8.578, 13.883], [2.785, 1.875, 9.382], [7.184, 9.766, 6.281], [5.627, 4.313, 5.653], [6.888, 3.154, 7.537], [1.071, 2.81, 11.026], [9.786, 10.264, 6.178], [10.114, 6.482, 6.557], [3.222, 9.884, 6.499], [6.782, 3.162, 5.909], [6.744, 6.166, 17.512], [9.87, 10.169, 11.462], [4.653, 4.762, 6.918], [9.652, 3.538, 6.193], [5.641, 5.929, 10.484], [1.282, 8.693, 12.537], [3.261, 10.345, 8.051], [5.664, 2.635, 9.961], [4.726, 6.599, 11.643], [0.926, 10.098, 11.814], [1.854, 10.148, 10.487], [8.47, 0.557, 11.428], [9.175, 4.836, 8.815], [6.327, 1.685, 5.419], [5.993, 0.391, 6.346], [7.526, 10.309, 10.286], [1.763, 2.532, 16.604], [0.166, 2.249, 6.052], [3.303, 5.57, 6.494], [3.286, 6.853, 10.943], [5.41, 5.811, 7.884], [2.508, 6.942, 6.911], [8.93, 0.989, 18.61], [5.047, 2.454, 11.477], [7.745, 8.86, 9.555], [2.224, 7.022, 8.503], [3.272, 8.268, 6.418], [9.987, 6.098, 8.149], [8.67, 9.215, 6.709], [1.891, 0.118, 5.878], [8.191, 7.889, 10.802], [4.352, 3.371, 7.755], [4.816, 0.979, 11.984], [10.084, 5.055, 5.746], [0.534, 0.724, 6.581], [9.694, 4.418, 10.263], [1.067, 7.062, 6.199], [0.828, 6.442, 10.695], [3.55, 3.241, 11.478], [8.748, 9.251, 8.331], [8.274, 3.358, 5.337], [9.363, 3.619, 7.776], [5.638, 2.512, 8.343], [1.844, 1.825, 15.095], [5.835, 4.692, 13.423], [5.571, 7.86, 12.198], [2.216, 6.217, 9.886], [4.597, 10.316, 5.779], [0.81, 0.624, 8.21], [6.348, 6.304, 9.084], [2.454, 3.154, 10.267], [1.113, 0.446, 14.597], [2.168, 0.381, 9.1], [7.698, 5.417, 9.079], [5.893, 3.306, 12.589], [5.406, 1.23, 15.694], [0.284, 7.663, 19.034], [0.324, 9.009, 20.936], [7.109, 8.839, 21.039], [1.988, 0.804, 24.23], [2.202, 10.072, 20.468], [1.885, 9.751, 15.292], [3.737, 7.202, 24.662], [3.736, 10.009, 24.602], [7.235, 10.011, 24.61], [7.238, 1.953, 24.661], [3.737, 4.76, 24.608], [4.711, 9.207, 15.993], [7.262, 3.601, 21.0], [3.938, 1.044, 20.718], [8.977, 4.807, 22.654], [0.26, 6.341, 17.621], [8.986, 7.528, 22.846], [8.986, 0.806, 24.232], [5.486, 10.055, 22.649], [7.506, 10.324, 16.507], [7.086, 3.183, 17.246], [5.479, 10.23, 20.411], [10.205, 1.064, 20.702], [1.987, 6.054, 24.235], [7.502, 6.057, 20.39], [10.055, 0.542, 15.002], [8.976, 10.055, 22.648], [4.518, 5.515, 12.854], [7.235, 4.762, 24.616], [5.486, 4.806, 22.653], [5.488, 0.805, 24.234], [4.094, 4.788, 17.318], [5.602, 5.088, 20.6], [3.795, 8.986, 20.988], [3.737, 1.95, 24.66], [0.238, 3.391, 23.134], [2.821, 9.03, 16.882], [1.835, 4.997, 20.532], [1.985, 4.802, 22.652], [0.043, 6.174, 20.524], [3.739, 8.64, 23.131], [1.988, 2.276, 22.843], [5.487, 7.527, 22.849], [1.984, 10.051, 22.647], [2.108, 5.571, 17.397], [9.044, 4.864, 20.61], [0.235, 10.01, 24.6], [0.238, 7.202, 24.66], [9.109, 3.542, 19.093], [8.856, 8.335, 19.247], [0.238, 8.639, 23.13], [10.13, 9.245, 17.192], [7.237, 3.396, 23.137], [8.816, 10.003, 20.497], [7.238, 7.204, 24.663], [3.738, 3.391, 23.134], [0.279, 3.586, 21.013], [7.256, 2.462, 19.198], [0.239, 1.951, 24.659], [8.986, 6.056, 24.237], [5.489, 2.278, 22.848], [2.285, 6.425, 19.305], [6.894, 7.512, 19.067], [5.488, 6.055, 24.238], [8.987, 2.279, 22.846], [0.236, 4.76, 24.605], [7.244, 0.867, 20.576], [3.74, 2.418, 19.228], [3.687, 3.962, 20.864], [1.987, 7.525, 22.845], [1.88, 1.412, 19.556], [7.237, 8.645, 23.134], [8.993, 2.047, 10.992], [3.865, 10.212, 18.169], [6.22, 9.328, 18.676], [5.814, 10.397, 13.732], [5.563, 3.788, 19.097], [5.5, 0.049, 17.062], [7.699, 0.63, 12.798], [1.726, 9.056, 18.727], [10.198, 3.8, 12.828], [9.294, 0.22, 16.768], [5.74, 4.511, 15.014], [7.103, 5.628, 13.07], [5.561, 1.349, 18.725], [5.173, 6.761, 19.785], [0.661, 6.934, 12.513], [0.132, 2.22, 19.358], [5.89, 4.6, 16.94], [7.575, 7.405, 12.594], [9.445, 6.906, 13.071], [1.604, 4.056, 16.047], [3.136, 2.189, 17.327], [2.794, 7.153, 16.525], [1.715, 3.825, 18.893], [0.418, 1.869, 17.314], [1.837, 3.674, 13.539], [1.675, 5.948, 13.601]]}, "structure_after_r2SCAN": {"cell_angstrom": [10.5, 10.5, 30.0], "elements": "O Si O O O O O O O O O O O Si Si Si O O Si Si O O O O Si Si O Si Si O Si O Si O O O O Si O Si Si O O O Si O O O O O Si O O O O O O O Si O Si O Si O O Si Si Si Si O O O Hf O O Hf Hf O O O O O O O O O O O O Hf O O O Hf O Hf O O O O O O Hf O Hf O O Hf Hf Hf O O Hf O O O Hf Hf O O O O Hf O Hf Hf O Hf O Hf O Hf O O Hf Hf O O O Hf O O O Hf O O O La O Nb O O O Nb O O O O Nb Nb Nb Nb O O O O O O La O", "tags": "01100111000100001100110111110001100100111000001010010110000111100011001111121122222111212221111211212221112211212222112211212122112221122211121211111111111111111111111111", "positions_angstrom": [[9.02, 7.674, 6.219], [9.932, 3.237, 11.33], [1.414, 0.672, 12.881], [6.569, 7.898, 8.829], [5.704, 0.952, 7.87], [2.354, 4.611, 9.579], [7.408, 8.42, 13.955], [2.764, 1.873, 9.395], [7.184, 9.766, 6.281], [5.627, 4.313, 5.653], [6.888, 3.154, 7.537], [1.011, 2.787, 11.015], [9.786, 10.264, 6.178], [10.114, 6.482, 6.557], [3.222, 9.884, 6.499], [6.782, 3.162, 5.909], [7.202, 5.825, 17.462], [9.876, 10.232, 11.381], [4.653, 4.762, 6.918], [9.652, 3.538, 6.193], [5.621, 5.895, 10.462], [1.213, 8.702, 12.537], [3.261, 10.345, 8.051], [5.639, 2.62, 9.955], [4.735, 6.519, 11.665], [0.916, 10.094, 11.758], [1.864, 10.081, 10.446], [8.422, 0.532, 11.389], [9.175, 4.836, 8.815], [6.327, 1.685, 5.419], [5.993, 0.391, 6.346], [7.494, 10.338, 10.206], [2.107, 2.38, 16.52], [0.166, 2.249, 6.052], [3.303, 5.57, 6.494], [3.268, 6.767, 10.996], [5.41, 5.811, 7.884], [2.508, 6.942, 6.911], [9.45, 0.639, 18.599], [4.995, 2.408, 11.452], [7.736, 8.864, 9.547], [2.224, 7.022, 8.503], [3.272, 8.268, 6.418], [9.987, 6.098, 8.149], [8.67, 9.215, 6.709], [1.891, 0.118, 5.878], [8.188, 7.937, 10.824], [4.352, 3.371, 7.755], [4.714, 0.93, 11.922], [10.084, 5.055, 5.746], [0.534, 0.724, 6.581], [9.68, 4.412, 10.265], [1.067, 7.062, 6.199], [0.798, 6.469, 10.66], [3.513, 3.233, 11.476], [8.748, 9.251, 8.331], [8.274, 3.358, 5.337], [9.363, 3.619, 7.776], [5.638, 2.512, 8.343], [2.115, 1.701, 14.998], [5.934, 4.589, 13.384], [5.57, 7.799, 12.192], [2.201, 6.206, 9.886], [4.597, 10.316, 5.779], [0.81, 0.624, 8.21], [6.348, 6.304, 9.084], [2.404, 3.146, 10.276], [1.416, 0.307, 14.49], [2.168, 0.381, 9.1], [7.698, 5.417, 9.079], [5.891, 3.204, 12.555], [5.98, 0.737, 15.631], [0.762, 7.28, 19.131], [0.722, 8.538, 20.964], [7.557, 8.4, 20.984], [2.404, 0.378, 24.2], [2.587, 9.786, 20.502], [2.359, 9.65, 15.027], [4.153, 6.777, 24.632], [4.153, 9.584, 24.573], [7.652, 9.586, 24.58], [7.655, 1.527, 24.631], [4.154, 4.334, 24.578], [4.937, 8.816, 15.964], [7.655, 3.162, 20.931], [4.388, 0.6, 20.615], [9.394, 4.381, 22.624], [0.642, 6.049, 17.656], [9.402, 7.102, 22.816], [9.403, 0.38, 24.203], [5.902, 9.629, 22.619], [8.066, 9.764, 16.699], [7.491, 2.871, 17.185], [5.929, 9.78, 20.44], [10.848, 0.545, 20.635], [2.404, 5.629, 24.205], [7.944, 5.612, 20.302], [10.377, 0.281, 14.992], [9.393, 9.63, 22.618], [4.598, 5.438, 12.894], [7.652, 4.337, 24.586], [5.903, 4.381, 22.623], [5.905, 0.379, 24.204], [4.519, 4.669, 17.284], [5.992, 4.59, 20.54], [4.18, 8.609, 20.982], [4.153, 1.525, 24.63], [0.654, 2.965, 23.104], [2.932, 8.898, 16.819], [2.274, 4.538, 20.473], [2.401, 4.376, 22.622], [0.47, 5.736, 20.527], [4.156, 8.214, 23.102], [2.404, 1.85, 22.813], [5.904, 7.102, 22.819], [2.401, 9.625, 22.617], [2.51, 5.359, 17.373], [9.472, 4.445, 20.584], [0.651, 9.584, 24.57], [0.654, 6.777, 24.63], [9.533, 3.129, 19.063], [9.31, 8.053, 19.131], [0.654, 8.214, 23.1], [10.969, 9.026, 17.048], [7.654, 2.97, 23.107], [9.297, 9.627, 20.474], [7.655, 6.778, 24.633], [4.154, 2.966, 23.104], [0.699, 3.131, 20.993], [7.703, 2.07, 19.092], [0.655, 1.525, 24.629], [9.402, 5.631, 24.208], [5.906, 1.852, 22.818], [2.708, 6.049, 19.318], [7.315, 7.104, 19.065], [5.905, 5.63, 24.208], [9.404, 1.854, 22.816], [0.652, 4.335, 24.576], [7.713, 0.439, 20.505], [4.284, 1.828, 18.968], [4.099, 3.507, 20.794], [2.404, 7.099, 22.815], [2.376, 1.082, 19.411], [7.653, 8.219, 23.104], [8.882, 2.061, 11.016], [4.121, 10.259, 17.839], [6.325, 8.786, 18.678], [5.686, 10.152, 13.572], [5.924, 3.333, 18.978], [5.9, -0.473, 16.973], [7.635, 0.432, 12.744], [2.223, 8.719, 18.815], [10.123, 3.754, 12.83], [9.793, -0.164, 16.785], [6.042, 4.342, 14.966], [7.163, 5.526, 12.911], [6.106, 0.844, 18.62], [5.616, 6.296, 19.796], [0.677, 6.913, 12.489], [0.61, 1.86, 19.305], [6.283, 4.314, 16.89], [7.621, 7.337, 12.605], [9.47, 6.857, 13.089], [1.873, 3.905, 15.995], [3.54, 2.166, 17.156], [2.99, 7.013, 16.511], [1.909, 3.523, 18.803], [0.85, 1.595, 17.254], [1.752, 3.585, 13.519], [1.728, 5.884, 13.5]]}, "run_times": ["melt and quench of 2 cells with the learned potential PET-MAD, 64 runs (170 atoms): 2,543 to 5,488 s each on 4 vCPUs (AMD EPYC, Intel Xeon).", "r²SCAN relaxation, 128 runs (170 atoms): 110 to 845 s each on 16 vCPUs (AMD EPYC, Intel Xeon).", "HSE06 single point, 4 runs (170 atoms): 463 to 545 s each on 16 vCPUs (AMD EPYC)."]}